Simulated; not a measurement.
{"material": "P6/mmm LaGa₂(10-11) on P6/mmm TaB₂(10-11)", "family": "joints between two conductors", "design": {"substrate": "TaB2", "film": "LaGa2", "fit": 1}, "method": "One abrupt interface between two stoichiometric slabs in vacuum, at 0 K, with the film strained to the substrate. Indices are on the axes of each space group's standard setting. Each crystal was relaxed beforehand in r²SCAN+rVV10 in VASP. The learned potential PET-MAD ranked its faces and endings, and with D3 chose the arrangement, and but for magnetic metals and some other magnets set the film's thinning and inner displacements and each slab's far face, which DFT holds as they are. r²SCAN+rVV10 in our DFT code (PAW, 480 eV, dipole correction) relaxed up to 6 Å on each side of the interface, and the same atoms of each slab alone, for up to three pairs of endings. The values are those of the pair with the highest work of separation less the cost of its two cuts, which is the potential's less what the bare slabs gain in DFT.", "check_against_measurements": {"summary": "The works were compared with published values for 30 pairs. The 6 pairs of solid elements, whose values rest on estimated surface energies, were 0.27 J/m² off (root mean square), but the 24 of a metal on a carbide, nitride or boride, mostly measured as liquid drops and then raised by 28% (the median by which the solid metals' calculated surface energies exceed their liquids' measured surface tensions), were 1.3 J/m² too high on average, and their differences hardly beat predicting none (1.15 against 1.26 J/m²). The work functions of 41 faces, nearly all of elements, were 0.31 eV off, and 0.11 eV too low on average. Works between other compounds, and the distance, are unchecked. About a fifth of the library was added after this comparison: most of its magnets, ordered alloys and semimetals, every crystal of over 24 atoms, and those with Pr, Nd or a noble gas.", "properties": {"work of separation": {"bar": "missed, with an error in a change of 1.18 J/m², against a bar of 0.45 and 1.44 for predicting no change", "least_change_taken_as_resolved": "1.45 J/m²"}, "contact potential": {"bar": "missed, with an error in a change of 0.41 eV, against a bar of 0.30 and 0.82 for predicting no change", "least_change_taken_as_resolved": "0.45 eV"}}}, "warnings": ["Nothing tests how far the two crystals would react in time, or whether this interface could be grown. Other faces, endings or oxygen contents can give very different values."], "substrate": {"formula": "TaB2", "space_group": "P6/mmm", "lattice_lengths_A": [3.082, 3.082, 3.31], "face": "(10-11)", "cells_in_the_ending": 1, "outer_planes_before_relaxing": "B, Ta at 0.3 Å, B at 0.7 Å, B at 2.1 Å", "on_the_relaxed_bare_face": "each element's outermost atom lies at a depth of 0.0 Å for B and 0.4 Å for Ta", "bare_work_function_eV": 4.48}, "film": {"formula": "LaGa2", "space_group": "P6/mmm", "lattice_lengths_A": [4.283, 4.283, 4.457], "face": "(10-11)", "cells_in_the_ending": 1, "outer_planes_before_relaxing": "Ga, La at 0.5 Å, Ga at 1.0 Å, Ga at 2.9 Å", "on_the_relaxed_bare_face": "each element's outermost atom lies at a depth of 0.0 Å for Ga and 0.3 Å for La", "note": "The lattice lengths are the unstrained crystal's, and the bare levels the strained film's.", "bare_work_function_eV": 3.73}, "fit": "2 cells of LaGa₂(10-11) on 4 of TaB₂(10-11), with [2-1-1-3] along [01-1-1], in 52.4 Å² and 102 atoms; the film is strained by +4.5% and +1.0% in the plane and −1.8% along its normal", "values": {"work_of_separation_J_per_m2": 2.25, "shortest_distance_across_A": 2.22, "contact_potential_eV": -0.75}, "standard_errors": {}, "definitions": {"work_of_separation_J_per_m2": "The energy to part the interface into two relaxed slabs, with the film still strained.", "shortest_distance_across_A": "The shortest distance between an atom of the substrate and one of the film.", "contact_potential_eV": "The film's work function less the substrate's, on the bare faces that join."}, "search": ["the learned potential PET-MAD, with D3's dispersion, relaxed 32 placings, and has a work of separation of 2.57 J/m² for this one", "TaB₂ ends, before relaxing and in one cell of its face, in B, Ta at 0.3 Å, B at 0.7 Å, B at 2.1 Å", "LaGa₂ ends, before relaxing and in one cell of its face, in Ga, La at 0.5 Å, Ga at 1.0 Å, Ga at 2.9 Å"], "other_endings": [], "bonding": "shortest distance across 2.22 Å (Ga–B, the film's atom first); contacts within 1.17 times their covalent radii and 0.7 Å of both atoms' shortest: Ga–B 1.9 per nm² at 2.22 Å, La–B 7.6 per nm² at 2.56–3.29 Å, Ga–Ta 9.5 per nm² at 2.73–3.07 Å, La–Ta 3.8 per nm² at 3.17–3.31 Å", "structure": {"cell_A": [[-4.623, 4.252, 0.0], [-7.705, -4.252, 0.0], [0.0, 0.0, 38.4]], "symbols": "B Ta B B Ta B B Ta B B Ta B B Ta B B Ta B B Ta B B Ta B B Ta B B Ta B B Ta B B Ta B B Ta B B Ta B B Ta B B Ta B B Ta B B Ta B B Ta B B Ta B B Ta B B Ta B B Ta B B Ta B Ga La Ga Ga La Ga Ga La Ga Ga La Ga Ga La Ga Ga La Ga Ga La Ga Ga La Ga Ga La Ga Ga La Ga", "substrate_atoms": 72, "positions_from_the_learned_potential_A": [[-4.62, -2.41, 6.92], [-7.7, 0.06, 7.32], [-7.7, 2.49, 7.19], [-3.08, -0.67, 8.96], [-4.62, -2.48, 9.32], [-4.62, -0.07, 9.64], [-7.7, 1.07, 11.03], [-3.08, -0.77, 11.37], [-9.25, 1.63, 11.72], [-4.62, -1.5, 13.11], [-7.7, 0.9, 13.45], [-3.08, -0.95, 13.8], [-9.24, 0.19, 15.18], [-4.62, -1.67, 15.53], [-7.7, 0.76, 15.89], [-7.69, 1.83, 17.41], [-9.28, 0.02, 17.5], [-4.61, -1.83, 17.95], [-6.16, 1.84, 6.92], [-4.62, 0.06, 7.32], [-4.62, 2.49, 7.19], [-4.62, 3.59, 8.96], [-6.16, 1.77, 9.32], [-1.54, -0.07, 9.64], [-4.62, 1.07, 11.03], [-4.62, 3.48, 11.37], [-6.16, 1.63, 11.72], [-6.16, 2.75, 13.11], [-4.62, 0.9, 13.44], [-4.63, 3.3, 13.8], [-6.16, 0.19, 15.18], [-6.17, 2.6, 15.55], [-4.63, 0.77, 15.86], [-4.62, 1.88, 17.38], [-6.11, 0.01, 17.52], [-6.16, 2.42, 18.04], [-3.08, 1.84, 6.92], [-1.54, 0.06, 7.32], [-9.24, -1.76, 7.19], [-9.24, -0.67, 8.96], [-3.08, 1.77, 9.32], [-10.79, -0.07, 9.64], [-1.54, 1.07, 11.03], [-9.25, -0.77, 11.37], [-3.08, 1.63, 11.72], [-3.08, 2.75, 13.11], [-1.54, 0.9, 13.45], [-9.24, -0.95, 13.79], [-3.08, 0.19, 15.18], [-3.09, 2.6, 15.5], [-1.54, 0.77, 15.87], [-9.24, -2.37, 17.4], [-3.1, 0.05, 17.52], [-3.08, 2.48, 17.78], [-7.7, -2.41, 6.92], [-10.79, 0.06, 7.32], [-6.16, -1.76, 7.19], [-6.16, -0.67, 8.96], [-7.7, -2.48, 9.32], [-7.7, -0.07, 9.64], [-6.16, -3.18, 11.03], [-6.16, -0.77, 11.37], [-7.7, -2.62, 11.72], [-7.7, -1.5, 13.11], [-6.17, -3.36, 13.44], [-6.16, -0.95, 13.8], [-7.71, -4.07, 15.18], [-7.7, -1.66, 15.52], [-10.8, 0.77, 15.86], [-6.17, -2.36, 17.33], [-7.72, -4.18, 17.54], [-7.7, -1.75, 17.97], [-8.21, 1.92, 31.48], [-6.53, -1.47, 31.19], [-9.64, -0.09, 30.75], [-4.96, 0.31, 29.02], [-8.04, 1.57, 28.35], [-6.52, -1.43, 28.01], [-5.77, -2.9, 26.13], [-5.01, 0.47, 25.66], [-8.1, 1.71, 25.2], [-7.31, 0.12, 23.46], [-5.8, -2.68, 22.85], [-5.07, 0.52, 22.41], [-4.54, -0.67, 20.03], [-7.57, 0.62, 20.22], [-5.92, -2.95, 19.63], [-12.06, -0.21, 31.48], [-2.68, 0.66, 31.19], [-5.78, 2.04, 30.75], [-8.81, -1.81, 29.02], [-4.19, 3.7, 28.35], [-2.67, 0.7, 28.01], [-1.92, -0.77, 26.13], [-8.86, -1.66, 25.66], [-4.25, 3.83, 25.2], [-3.45, 2.23, 23.47], [-2.0, -0.64, 22.93], [-8.99, -1.4, 22.36], [-8.11, -3.15, 20.81], [-3.63, 2.43, 20.25], [-1.88, -0.64, 19.84]], "relaxed_positions_A": [[-4.62, -2.41, 6.92], [-7.7, 0.06, 7.32], [-7.7, 2.49, 7.19], [-3.08, -0.67, 8.96], [-4.62, -2.48, 9.32], [-4.62, -0.07, 9.64], [-7.7, 1.07, 11.03], [-3.08, -0.77, 11.37], [-9.25, 1.63, 11.72], [-4.62, -1.5, 13.11], [-7.71, 0.91, 13.44], [-3.08, -0.94, 13.81], [-9.25, 0.21, 15.19], [-4.61, -1.66, 15.52], [-7.69, 0.77, 15.9], [-7.69, 1.86, 17.42], [-9.28, 0.06, 17.52], [-4.6, -1.81, 17.97], [-6.16, 1.84, 6.92], [-4.62, 0.06, 7.32], [-4.62, 2.49, 7.19], [-4.62, 3.59, 8.96], [-6.16, 1.77, 9.32], [-1.54, -0.07, 9.64], [-4.62, 1.07, 11.03], [-4.62, 3.48, 11.37], [-6.16, 1.63, 11.72], [-6.16, 2.75, 13.11], [-4.63, 0.91, 13.44], [-4.63, 3.31, 13.81], [-6.16, 0.21, 15.19], [-6.17, 2.61, 15.55], [-4.63, 0.79, 15.87], [-4.62, 1.92, 17.4], [-6.1, 0.06, 17.54], [-6.16, 2.45, 18.06], [-3.08, 1.84, 6.92], [-1.54, 0.06, 7.32], [-9.24, -1.76, 7.19], [-9.24, -0.67, 8.96], [-3.08, 1.77, 9.32], [-10.79, -0.07, 9.64], [-1.54, 1.07, 11.03], [-9.25, -0.77, 11.37], [-3.08, 1.63, 11.72], [-3.08, 2.75, 13.11], [-1.54, 0.9, 13.44], [-9.24, -0.94, 13.8], [-3.08, 0.21, 15.19], [-3.09, 2.61, 15.49], [-1.54, 0.79, 15.89], [-9.24, -2.34, 17.49], [-3.1, 0.07, 17.52], [-3.09, 2.52, 17.79], [-7.7, -2.41, 6.92], [-10.79, 0.06, 7.32], [-6.16, -1.76, 7.19], [-6.16, -0.67, 8.96], [-7.7, -2.48, 9.32], [-7.7, -0.07, 9.64], [-6.16, -3.18, 11.03], [-6.16, -0.77, 11.37], [-7.7, -2.62, 11.72], [-7.7, -1.5, 13.11], [-6.16, -3.35, 13.45], [-6.16, -0.94, 13.81], [-7.71, -4.04, 15.2], [-7.7, -1.64, 15.52], [-10.79, 0.78, 15.88], [-6.17, -2.33, 17.36], [-7.72, -4.13, 17.54], [-7.7, -1.73, 18.01], [-8.19, 1.88, 31.64], [-6.52, -1.5, 31.34], [-9.62, -0.12, 30.9], [-4.94, 0.28, 29.18], [-8.03, 1.53, 28.5], [-6.51, -1.46, 28.16], [-5.76, -2.93, 26.28], [-5.0, 0.43, 25.82], [-8.08, 1.67, 25.35], [-7.36, 0.22, 23.5], [-5.82, -2.69, 22.92], [-5.07, 0.54, 22.51], [-4.58, -0.66, 20.11], [-7.56, 0.64, 20.29], [-5.91, -2.98, 19.71], [-12.04, -0.25, 31.64], [-2.67, 0.62, 31.34], [-5.77, 2.0, 30.9], [-8.8, -1.85, 29.18], [-4.17, 3.66, 28.5], [-2.66, 0.66, 28.16], [-1.91, -0.81, 26.28], [-8.85, -1.7, 25.82], [-4.23, 3.8, 25.35], [-3.51, 2.32, 23.51], [-2.0, -0.63, 23.0], [-8.96, -1.46, 22.51], [-8.14, -3.12, 20.84], [-3.66, 2.44, 20.28], [-1.93, -0.61, 19.89]], "largest_force_eV_per_A": 0.034}, "run_times": ["structure search with the learned potential PET-MAD and D3 (102 atoms): 172 s on 16 vCPUs (AMD EPYC).", "r²SCAN+rVV10 relaxation of a slab in our DFT code, 3 runs (30 to 102 atoms): 61 to 307 s each on 16 vCPUs (AMD EPYC, Intel Xeon).", "r²SCAN+rVV10 single point of a slab in our DFT code, 3 runs (30 to 102 atoms): 25 to 200 s each on 16 vCPUs (AMD EPYC, Intel Xeon)."]}